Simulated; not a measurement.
{"formula": "BaSnF6", "space_group": "R-3", "property": "point defect", "of": {"defect": "F vacancy"}, "method": {"name": "r²SCAN supercell at one k-point, searched from several starting structures in PBEsol, corrected for its size, and set against HSE06's band edges", "program": "VASP 6.6.1, with our DFT code for the band edges and the permittivity, and pydefect 0.10.1 for the correction", "known_error": "Seven anion vacancies' levels were 0.6 eV from measured ones on average; formation energies were 0.5 eV off for Schottky and Frenkel pairs, nearly all in halides, and a like calculation of neutral oxygen vacancies was 0.8 eV off."}, "notes": ["Charges from +1 to −1 were calculated, in a supercell of 64 atoms whose images lie 9.9 Å apart. There, at one mean-value k-point, away from Γ, VASP relaxed five defect structures with PBEsol, and then, with r²SCAN, the best at each charge that the defect held. A relaxation stops, often at its first step in the second functional, once it is predicted to gain under 4 meV more in the first or 8 meV in the second, and that gain is counted. One that runs out of steps may have up to 50 meV left. The size correction (after Kumagai and Oba) uses a static permittivity of 8.5 to 8.6 by axis.", "The remaining notes are on the crystal's structure and ground state.", "The gap of a halide in r²SCAN is typically 25 to 35% too narrow, by our tests."], "caution": "Some of these results are doubtful; see the notes after them.", "values": {"host_band_gap_eV": 7.85, "stable_charges": [1, 0, -1], "transition_levels": [{"charges": "+1/0", "above_valence_band_eV": 5.3, "below_conduction_band_eV": 2.55}, {"charges": "0/-1", "above_valence_band_eV": 5.71, "below_conduction_band_eV": 2.14}], "formation_energy_with_fermi_level_at_valence_band_top_eV": {"+1": -3.84, "0": 1.46, "-1": 7.17}, "formation_energy_with_fermi_level_in_mid_gap_eV": 0.09, "growth_for_these_energies": {"favours_the_defect": "most", "chemical_potentials_from_elements_at_0_K_eV": {"F": -3.47}, "in_equilibrium_with": ["solid BaSnF₄ from the Materials Project"]}, "opposite_growth": {"chemical_potentials_from_elements_at_0_K_eV": {"F": -1.09}, "in_equilibrium_with": ["F₂ gas at 1000 K and 1 bar"], "adds_to_formation_energy_eV": 2.38}, "unpaired_electrons": {"+1": 0, "0": 1, "-1": 0}, "capture_of_a_carrier": {"charge_before": 0, "captures": "hole", "zero_phonon_line_eV": 5.3, "relaxation_energy_eV": 2.28, "mean_phonon_energy_meV": 40, "huang_rhys_factor": 56.9, "classical_barrier_to_nonradiative_capture_eV": 1.0, "emission_peak_if_radiative_eV": 3.02, "emission_width_at_300_K_eV": 0.88}}, "structure": {"cell": {"a": 7.407, "c": 7.383}, "sites": [["Ba", "3a", 0, 0, 0], ["Sn", "3b", 0, 0, 0.5], ["F", "18f", 0.0669, 0.2346, 0.6657]], "relaxed_in": "r²SCAN", "starting_structure": "a calculated one from the Materials Project"}, "ground_state": {"method": "r²SCAN", "program": "our DFT code", "energy_above_hull_meV_per_atom": 0, "magnetic_order": "none"}, "notes_on_the_results": {"notes": ["Aligned by the mean electrostatic potential, HSE06's valence-band top lies 1.13 eV below r²SCAN's, and its conduction-band bottom 0.34 eV above r²SCAN's, whose gap is 6.38 eV with the supercell's settings. These values leave out spin–orbit coupling, which hardly changes the ground state's gap. Unless it is said below, a deep level stays put while those edges move, so its depth changes by that edge's shift.", "At a charge of +1, its nearest Sn (at first 1.97 Å away) moves about 0.25 Å outwards. At a charge of 0, with one unpaired electron and 52% of the atoms' spin on one Sn, its nearest Sn (at first 1.97 Å away) moves about 0.15 Å inwards. At a charge of −1, its nearest Sn (at first 1.97 Å away) moves about 0.4 Å inwards.", "At a charge of 0 the defect can capture a hole from the valence-band top, which frees 5.30 eV. The atoms then move, by 6.6 amu^½ Å in mass-weighted distance, and give 2.28 eV to phonons, so the emission peaks at 3.02 eV. Of that relaxation, 0.61 eV is the correction for the cell's size, mostly for the ions' polarisation beyond it. The motion and its forces are only those within the cell. By the forces that set off that motion, the phonons' mean energy is 40 meV, and so the Huang–Rhys factor is 57. That makes the band 0.71 eV wide at half its height in the cold, and 0.88 eV at 300 K. The two states' parabolas cross 1.0 eV up, which is the classical barrier to capture without light. Any error in HSE06's gap passes into these energies. Stiff modes rule the phonons' mean energy, so the Huang–Rhys factor is a lower bound. The hole is taken from its band's edge, though by this method it first traps itself in this crystal, by 1.67 eV, which would lower the zero-phonon line by as much. In our tests in GaN, this method's emission peaks were 0.15 to 0.9 eV too low.", "F₂ is taken as no richer than at 1000 K and 1 bar, and all else is at 0 K. With the Fermi level less than 3.84 eV above the valence-band top, or less than 0.68 eV below the conduction-band bottom, its energy is below zero, so it would form until it had pushed the Fermi level back.", "HSE06 often makes so wide a gap too narrow, by a few tenths of an eV or, in the widest, by over 2 eV, so levels may lie further from one edge or both than is given, and one just inside the true gap may be missed. The edges' error also passes into the formation energies of charged states, and of those with a shallow or localised carrier."]}, "run_times": {"this_property": ["Our DFT code, r²SCAN single point (8 atoms, 81 k-points): 6 s on 4 vCPUs (AMD EPYC).", "Our DFT code, HSE06 single point (8 atoms, 54 k-points): 15 s on 16 vCPUs (AMD EPYC).", "Our DFT code, r²SCAN single point with band energies (8 atoms, 160 k-points, bands at 4 k-points): 7 s on 4 vCPUs (AMD EPYC).", "Our DFT code, r²SCAN DFPT Γ-point phonons, permittivity and Born charges with their ground state (8 atoms, 81 k-points, further k-points of its own for the field's response): 13 s on 16 vCPUs (AMD EPYC).", "pydefect, finite-size charge corrections, 6 runs: 2 to 3 s each on 4 vCPUs, summing to 14 s.", "Its runs, timed or not, include those on the perfect crystal, and any on an element, but not those behind its hull of competing phases."]}}